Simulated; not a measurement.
{"formula": "ZnIn2Se3S", "space_group": "P1", "property": "lattice thermal conductivity", "of": {"temperature_K": 300}, "method": {"name": "the phonons' Boltzmann equation with three-phonon, four-phonon and isotope scattering, and wave-like tunnelling between branches, on forces from r²SCAN+rVV10", "program": "The DFT code, phono3py 4.13 and FourPhonon 1.3, with our own scripts for the force constants", "known_error": "In our test of r²SCAN near 300 K on 44 crystals that are bonded in three dimensions, it lay typically 13% above single crystals' measured values and 50% above polycrystals', and one in ten was off by a factor of 2."}, "notes": ["Se and S are ordered here on sites with like surroundings, over which a real sample may mix them at random. The conductivity is the ordered model's. Scattering by disorder is left out, so the disordered alloy's may be several times lower, above all where it mixes unlike masses.", "The conductivity is a mean over directions, for the perfect lattice as it is at 0 K, whether or not that survives to this temperature.", "The force constants were fitted to the forces in 296 randomly displaced supercells, with Born charges found by perturbation theory with r²SCAN.", "The strongest bonds set the cubic forces' share, which says little of a loosely held atom.", "The carriers' medians are weighted by the heat that each mode carries, and that of the free path needn't be the product of the other two. These medians follow whichever modes still carry the heat, so more scattering can raise them.", "Branches are counted from the lowest at each wavevector.", "The phonons' mesh has 1,521 wavevectors, and a listed mode's share of the heat is that of all its equivalent wavevectors together. The modes nearest Γ also stand for the longer waves that the mesh misses, so their shares, and those of the lowest frequencies, depend on the mesh.", "Tunnelling between branches is in the conductivity, and is left out of the shares of the heat and of the medians.", "The grains' walls are taken to scatter every phonon. The values by axis within one grain include tunnelling.", "An element's sites are numbered in the order in which the structure lists them.", "Wavevectors q are in the reciprocal axes of the conventional cell.", "The remaining notes are on the crystal's structure and ground state.", "The gap in r²SCAN+rVV10 is typically 20 to 30% too narrow, by our tests."], "structure": {"cell": {"a": 5.64, "b": 5.649, "c": 6.952, "alpha": 66.15, "beta": 66.18, "gamma": 89.61}, "sites": [["Zn", "1a", 0, 0, 0], ["In", "1a", 0.5071, 0.4895, 0.0034], ["In", "1a", 0.756, 0.2444, 0.5091], ["Se", "1a", 0.1366, 0.0735, 0.2685], ["Se", "1a", 0.3513, 0.8616, 0.7384], ["Se", "1a", 0.6067, 0.6475, 0.2692], ["S", "1a", 0.9011, 0.3707, 0.7541]], "relaxed_in": "r²SCAN+rVV10", "starting_structure": "a calculated one from the Open Quantum Materials Database"}, "values": {"conductivity_W_per_m_K": 5.3, "conductivity_by_axis_W_per_m_K": {"a": 5.0, "b": 5.1, "c": 5.6}, "principal_conductivities_W_per_m_K": [4.8, 5.3, 5.9], "isotopically_pure_conductivity_W_per_m_K": 5.4, "conductivity_in_100_nm_grains_W_per_m_K": 2.9, "conductivity_by_axis_within_one_100_nm_grain_W_per_m_K": {"a": 2.8, "b": 2.8, "c": 3.0}, "frequency_below_which_heat_is_carried_in_100_nm_grains_cm-1": {"50%": 42, "90%": 77}, "percent_of_heat_by_the_lowest_three_branches_in_100_nm_grains": 79, "lattice_thermal_diffusivity_mm2_per_s": 3.6, "isochoric_heat_capacity_MJ_per_m3_K": 1.5, "heat_carriers": {"median_free_path_nm": 82, "median_speed_km_per_s": 1.9, "median_lifetime_ps": 37, "percent_of_heat_capacity_that_carries_half_the_heat": 1.2}, "frequency_below_which_heat_is_carried_cm-1": {"50%": 34, "90%": 64}, "percent_of_heat_by_frequency_cm-1": {"0 to 10": 5, "10 to 20": 17, "20 to 30": 18, "30 to 40": 21, "40 to 50": 19, "50 to 60": 8, "60 to 70": 4, "70 to 80": 3, "over 80": 4}, "percent_of_heat_by_branch": {"1": 33, "2": 29, "3": 26, "4": 3, "5": 3, "6": 2, "7 to 21": 5}, "modes_that_carry_the_most_heat": [{"branch": 1, "at": "q = (0, 1/13, 0)", "equivalent_wavevectors": 2, "frequency_cm-1": 9, "speed_km_per_s": 2.5, "lifetime_ps": 320, "percent_of_heat": 1.9}, {"branch": 3, "at": "q = (1/13, 0, 0)", "equivalent_wavevectors": 2, "frequency_cm-1": 17, "speed_km_per_s": 3.4, "lifetime_ps": 160, "percent_of_heat": 1.7}, {"branch": 3, "at": "q = (0, 1/13, 0)", "equivalent_wavevectors": 2, "frequency_cm-1": 17, "speed_km_per_s": 3.4, "lifetime_ps": 150, "percent_of_heat": 1.6}, {"branch": 1, "at": "q = (1/13, 0, 0)", "equivalent_wavevectors": 2, "frequency_cm-1": 9, "speed_km_per_s": 2.3, "lifetime_ps": 280, "percent_of_heat": 1.4}, {"branch": 3, "at": "q = (0, 0, 1/9)", "equivalent_wavevectors": 2, "frequency_cm-1": 21, "speed_km_per_s": 3.3, "lifetime_ps": 100, "percent_of_heat": 1.1}, {"branch": 3, "at": "q = (1/13, 0, 1/9)", "equivalent_wavevectors": 2, "frequency_cm-1": 23, "speed_km_per_s": 3.6, "lifetime_ps": 73, "percent_of_heat": 1.0}, {"branch": 3, "at": "q = (0, 1/13, 1/9)", "equivalent_wavevectors": 2, "frequency_cm-1": 24, "speed_km_per_s": 3.7, "lifetime_ps": 67, "percent_of_heat": 1.0}, {"branch": 3, "at": "q = (1/13, 1/13, 1/9)", "equivalent_wavevectors": 2, "frequency_cm-1": 26, "speed_km_per_s": 3.8, "lifetime_ps": 63, "percent_of_heat": 0.9}], "heat_capacity_weighted_anharmonic_linewidth_percent_of_frequency": 1.2, "cubic_forces_at_classical_thermal_displacements_percent_of_harmonic": 20, "four_phonon_percent_of_heat_carrying_phonons_scattering": 10, "tunnelling_percent_of_conductivity": 1}, "ground_state": {"method": "r²SCAN+rVV10", "program": "dft", "energy_above_hull_meV_per_atom": 10, "magnetic_order": "none"}, "notes_on_the_results": {"notes": ["The direction of the lowest principal value lies 40° from a.", "The conductivity would be 11% higher without four-phonon scattering, and unchanged in the relaxation-time approximation.", "Our own correction for the longest sound waves, which phono3py's mesh samples poorly, gives 10% of the conductivity.", "By the fitted force constants, the lowest optical mode at Γ is 69 cm⁻¹, with 48% of its kinetic energy on In (26% on In1 and 22% on In2), 38% on Se (13% on Se3 and 13% on Se1) and 11% on Zn; and the lowest mode of the waves that double the cell, at q = (1/2, 1/2, 1/2), is 33 cm⁻¹, with 49% of its kinetic energy on In (31% on In2 and 18% on In1) and 40% on Se (17% on Se3 and 17% on Se1). Under 40 cm⁻¹ the fit can be off by tens of cm⁻¹, and can hide a weak instability. A mode can be low because its atoms are heavy, so these shares needn't show which atom is held most loosely.", "A separate calculation of its harmonic spectrum, by frozen waves, found no imaginary mode at its own wavevectors."]}, "run_times": {"this_property": ["Drawing of randomly displaced supercells: 2 s on 4 vCPUs (AMD EPYC).", "r²SCAN+rVV10 single point, 226 runs: from 7 s (35 atoms, 6 k-points) to 17 s (35 atoms, 16 k-points) on 16 vCPUs (AMD EPYC), summing to 37 min.", "r²SCAN+rVV10 single point, 74 runs: from 15 s (21 atoms, 9 k-points) to 28 s (28 atoms, 2×2×2 k-mesh) on 4 vCPUs (AMD EPYC), summing to 24 min.", "r²SCAN DFPT permittivity and Born charges with their ground state (7 atoms, 96 k-points, 294-point k-mesh for the density and further k-points of its own for the field's response): 84 s on 16 vCPUs (AMD EPYC).", "phono3py and FourPhonon, phonon Boltzmann transport with three-phonon scattering and randomly sampled four-phonon processes, after a fit of force constants to given forces (7 atoms, 1,521 three-phonon q-points): 11 min on 16 vCPUs (AMD EPYC).", "Together these used 15 vCPU-hours."]}}